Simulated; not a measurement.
{"formula": "Rb2Ni2PoO6", "space_group": "C2/m", "property": "relaxed structure and formation energy", "method": {"name": "r²SCAN+U (U = 2.4 eV on Ni)", "program": "our DFT code", "known_error": "On oxides and halides with a U in our tests, it missed measured formation enthalpies by 0.03 eV per atom and volumes by 1% on average."}, "notes": ["DFT took every step of the relaxation. No distortion of lower symmetry was looked for, except any that an order of spins or orbitals brings, so the crystal may be unstable against one.", "The values with spin–orbit coupling rest on a further run, with no atom moved and the spins started along c. All the others leave it out. In our tests on six compounds, our DFT code and VASP differed by 0.01 eV per atom on average in the coupling's effect on the formation energy.", "The hull is built from a list of measured and predicted phases of these elements, in the same method. Most of those were relaxed by a learned potential and then loosely by DFT, which in a few left the potential's cell as it was.", "The energies of the metals with a U, and of O₂, F₂ and Cl₂, each have a shift that is fitted to measured formation enthalpies.", "The density takes Po's mass number as 209.", "A label such as O1 counts that element's sites, in the structure's order.", "Our list of phases has no other structure of this formula, so none was compared.", "Nearly all the compounds of Po from which the hull is built are copies of like elements' compounds, so a missing competing phase is likelier than usual.", "Polonium has no stable isotope, so this crystal is radioactive.", "Its gap is called direct or indirect in the zone of the magnetic cell, which is twice as large as the crystal's primitive cell and folds its bands.", "In our tests on oxides of divalent Mn or Ni, the gap in r²SCAN with a U was mostly too narrow, by up to 1.8 eV.", "r²SCAN+U can choose the wrong magnetic order, or give one to a crystal that really has none."], "values": {"formation_energy_eV_per_atom": -1.293, "energy_above_hull_meV_per_atom": 5, "band_gap_eV": 1.6, "gap_is_direct": true, "least_direct_gap_eV": 1.6, "density_g_per_cm3": 5.92, "volume_Å3_per_atom": 15.14, "magnetic_order": "antiferromagnetic", "kind_of_order_is_decided_in_this_method": true, "net_moment_μB_per_formula_unit": 0.0, "formation_energy_with_spin_orbit_eV_per_atom": -1.229, "band_gap_with_spin_orbit_eV": 1.63, "dimensions_of_bonding": 3, "is_polar": false, "nearest_neighbours_Å": {"Po–O": 2.07, "Ni–O": 2.11, "Rb–O": 2.79}, "neighbours": {"Rb": "6 O (2 at 2.79, 2 at 2.81 and 2 at 2.92 Å)", "Ni": "6 O (4 at 2.11 and 2 at 2.13 Å) [NiO₆ octahedron, angles 82 to 97°]", "Po": "6 O at 2.07 Å [PoO₆ octahedron, angles 84 to 96°]", "O1": "1 Po at 2.07 Å, 2 Ni at 2.11 Å and 2 Rb at 2.81 Å", "O2": "1 Po at 2.07 Å, 2 Ni at 2.11 and 2.13 Å and 2 Rb at 2.79 and 2.92 Å"}, "shortest_distances_of_other_pairs_Å": {"Rb–Rb": 3.1, "Ni–Ni": 3.13, "Ni–Po": 3.13, "Rb–Ni": 3.65, "Rb–Po": 3.79}, "lowest_mixture_of_other_formulas": [{"formula": "Rb2PoO3", "space_group": "P2_1/c", "share_of_atoms": 0.409, "formation_energy_eV_per_atom": -1.525, "structure_is_by_analogy": true}, {"formula": "Ni7O8", "space_group": "Fm-3m", "share_of_atoms": 0.341, "formation_energy_eV_per_atom": -1.166, "structure_is_from": "our own calculations"}, {"formula": "RbO2", "space_group": "I4/mmm", "share_of_atoms": 0.136, "formation_energy_eV_per_atom": -1.022, "structure_is_from": "the Materials Project"}, {"formula": "NiPoO3", "space_group": "Pnma", "share_of_atoms": 0.114, "formation_energy_eV_per_atom": -1.208, "structure_is_by_analogy": true}], "energy_above_that_mixture_meV_per_atom": 5}, "structure": {"cell": {"a": 5.43, "b": 9.412, "c": 6.858, "beta": 108.22}, "sites": [["Rb", "4g", 0, 0.1707, 0], ["Ni", "4h", 0, 0.3337, 0.5], ["Po", "2c", 0, 0, 0.5], ["O", "4i", 0.2634, 0, 0.3375], ["O", "8j", 0.2259, 0.1638, 0.6649]], "relaxed_in": "r²SCAN+U (U = 2.4 eV on Ni)", "before_relaxation": {"source": "a guess, made by putting other elements into another crystal's structure, with its cell estimated from like compounds, by learned potentials and a fit to DFT's volumes", "space_group": "C2/m", "cell": {"a": 6.114, "b": 8.878, "c": 7.056, "beta": 109.76}, "sites": [["Rb", "4g", 0, 0.1708, 0], ["Ni", "4h", 0, 0.3337, 0.5], ["Po", "2c", 0, 0, 0.5], ["O", "4i", 0.2487, 0, 0.3418], ["O", "8j", 0.2183, 0.156, 0.6614]]}}, "notes_on_the_results": {"notes": ["Through its 6 O, Ni shares edges with 3 Ni and 3 Po. Through its 6 O, Po shares edges with 6 Ni. That count leaves out Rb.", "The formation energy is relative to bcc Rb, Ni's fitted energy, simple cubic Po and O₂'s fitted energy.", "Occupations of the d shells' natural orbitals, out of 1 for each spin, with U = 2.4 eV on Ni: Ni, majority 1.00 × 3, 0.99 × 2 and minority 0.99 × 3, 0.15 × 2."]}, "run_times": {"relaxation_and_ground_state": ["Our DFT code, r²SCAN+U single point, 17 runs: from 10 s (11 atoms, 48 k-points, spin-polarised, light settings) to 52 s (11 atoms, 63 k-points, spin-polarised) on 4 vCPUs, summing to 8.1 min.", "Our DFT code, r²SCAN+U single point, 10 runs (spin-polarised): from 10 s (22 atoms, 24 k-points, light settings) to 44 s (11 atoms, 294 k-points) on 16 vCPUs, summing to 3.4 min.", "Our DFT code, r²SCAN+U relaxation, 4 runs (spin-polarised): from 14 s (22 atoms, 30 k-points, 2 steps) to 5.4 min (22 atoms, 30 k-points, 11 steps) on 16 vCPUs, summing to 8.1 min.", "Our DFT code, r²SCAN+U single point with band energies, 3 runs (22 atoms, spin-polarised): from 11 s (24 k-points, bands at 12 k-points) to 74 s (147 k-points, bands at 88 k-points) on 16 vCPUs, summing to 2.1 min.", "Our DFT code, r²SCAN+U+SOC single point with band energies (22 atoms, 24 k-points, bands at 12 k-points): 2.5 min on 16 vCPUs (Intel Xeon).", "Together these used 4.8 vCPU-hours."]}}